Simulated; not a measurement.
{"material": "amorphous SiO₂/largely crystalline HfO₂ with an oxide layer of Zr, at 10.9×10¹⁴ cations/cm²", "family": "thinner and thicker dipole layers between amorphous silica and largely crystalline hafnia", "design": {"dopant": "Zr", "codopant": null, "share": 50, "cations": 12}, "added_cations_1e14_per_cm2": {"Zr": 10.88}, "method": "Learned potentials made this structure. NEP89 quenched the two films, and PET-MAD relaxed them, and then, with every mass set to 25 u, melted the middle of the stack at 5000 K, held it at 3200 K for 4.5 ps, cooled it to 1400 K in 9 ps and then to 100 K, and relaxed it. r²SCAN at 500 eV (PAW, Γ point, dipole correction) then relaxed it for up to 12 steps, towards 0.12 eV/Å. Atoms tagged 0 stayed where the potentials put them, and those tagged 2 moved as one body. The undoped stacks' and crystalline oxides' values were calculated beforehand in the DFT code, with the same PAW files. A threshold shift is the vacuum step of a blank, which is the same stack with a layer of HfO₂, less this stack's. The blank's layer has as many cations as this one. What HSE06 adds to the blank is taken from a blank with eight. No cell was tested for whether bonds still join the silica to the hafnia.", "check_against_measurements": "At this dose the method failed its check. With La, Al and Y, mean shifts from the blank were 0.37 V off, where predicting no shift gives 0.29, though the three came out in the measured order. From the stack with no layer, which wasn't the check's zero, they were 0.20 V off. The measured values were interpolated or scaled from other doses, and the other elements and quantities are unchecked at this one. No measured shift was compared for Zr.", "limits": "There is no silicon channel, gate metal or fixed charge, and the layer was put at the interface by hand. The potentials have no explicit long-range electrostatics. PET-MAD's energies favour large dipoles more than r²SCAN's do, so it probably exaggerates differences between layers. The slab's free faces can set its gap. The melt's height is fixed by an assumed volume for each oxide, which the added thickness mostly repeats.", "note": "This is one small glass. Its step scatters from glass to glass by 0.6 to 1.2 V, depending on the layer, so only the mean of many is a prediction. A state's shares are as the DFT code divides it among the atoms, and another division would give other shares.", "zero_of_the_shifts": "The blank only adds HfO₂ to HfO₂, which should shift nothing, yet its vacuum step lies 0.41 ± 0.05 V from that of the stack with no layer, for an unknown cause. So the zero of these shifts is unsure by about that much, and those from the blank were mostly more negative than the measured ones. This layer's mean shift is negative from the blank and positive from the stack with no layer, so the calculation doesn't show which way it moves a threshold.", "threshold_shift_of_all_cells_V": {"mean": -0.118, "standard_error": 0.066, "cells": 128, "mean_from_the_stack_with_no_layer": 0.292}, "r2SCAN": {"vacuum_step_hafnia_less_silica_eV": -1.788, "slab_gap_eV": 4.031, "highest_filled_state_shares": {"O": 0.96, "Si": 0.04, "Hf": 0.0, "Zr": 0.0}, "lowest_empty_state_shares": {"O": 0.35, "Si": 0.0, "Hf": 0.08, "Zr": 0.57}, "threshold_shift_V": 0.676, "largest_force_left_eV_per_angstrom": 0.085, "dopants": {"Zr": {"effective_coordination_number": 5.34, "oxygen_bond_angstrom": 2.095, "share_of_its_oxygens_on_Si": 0.22, "share_of_its_oxygens_on_Hf": 0.46}}, "Si_O_Si_bridges": 44, "oxygens_on_one_Si": 8, "O_O_bonds": 0}, "structure_from_the_learned_potentials": {"cell_angstrom": [10.5, 10.5, 31.0], "elements": "O O O Si O Si Si Si O O O O O O Si O Si Si O O O O O O Si O Si O O Si Si Si O Si O O O Si Si O O O O O O O O Si O O O Si O Si O O O O O O Si O Si O Si O Si O Si O Si O O O O O O O Hf O O O O O O Hf Hf Hf O Hf O Hf O O Hf O O O O O O O O O O Hf O O Hf O O O O Hf O Hf Hf O O O O Hf O Hf O O Hf O O O Hf Hf O O Hf Hf Hf Hf O Hf Hf O O Hf O O Zr Zr O O O O O O O O O O Zr Zr O Zr O O O Zr O O O Zr Zr Zr O O O Zr O O Zr Zr", "tags": "101000111111111001111000110001010101111100111011101011100000001001110000112112112122122211111222121211211222112211112222212112211111212222212221111111111111111111111111111111111111", "positions_angstrom": [[6.308, 6.281, 15.518], [4.009, 0.845, 6.051], [2.995, 3.119, 15.59], [4.506, 9.771, 6.166], [3.148, 3.468, 6.518], [2.521, 4.906, 7.115], [3.479, 4.957, 10.049], [9.44, 2.761, 9.646], [5.576, 10.351, 12.609], [8.759, 4.073, 11.789], [0.567, 3.23, 15.927], [8.919, 8.169, 15.406], [2.549, 5.909, 10.955], [10.47, 5.868, 11.258], [5.806, 2.92, 12.485], [4.399, 2.02, 8.411], [7.486, 9.611, 6.357], [4.266, 2.224, 10.038], [6.284, 4.478, 12.716], [3.74, 0.894, 10.749], [5.266, 7.296, 12.004], [7.993, 0.663, 6.216], [10.472, 0.589, 6.6], [8.596, 8.468, 5.943], [7.001, 0.347, 13.262], [7.351, 6.188, 10.983], [9.773, 7.464, 6.499], [3.448, 8.718, 5.455], [9.188, 4.302, 8.628], [4.52, 10.127, 11.402], [3.411, 1.947, 7.114], [7.687, 5.22, 12.251], [0.634, 7.739, 5.609], [4.271, 2.316, 14.93], [2.069, 1.305, 7.772], [3.175, 9.379, 11.994], [1.462, 9.577, 14.163], [1.254, 6.823, 11.215], [10.389, 4.307, 11.687], [9.201, 1.499, 10.791], [2.666, 6.396, 6.407], [0.243, 10.16, 8.996], [9.149, 9.094, 10.429], [3.197, 3.402, 10.358], [3.246, 5.691, 14.183], [9.349, 5.873, 6.426], [5.523, 9.669, 10.173], [1.647, 9.324, 12.586], [1.101, 7.918, 10.059], [8.902, 1.745, 8.494], [5.623, 2.611, 10.884], [9.834, 4.478, 7.14], [5.006, 5.287, 10.373], [9.433, 10.476, 11.348], [0.266, 3.359, 10.413], [1.863, 9.152, 7.295], [10.144, 7.732, 8.076], [6.03, 9.548, 5.584], [9.42, 3.087, 6.334], [0.948, 4.583, 7.289], [9.185, 1.55, 6.894], [3.348, 5.159, 8.472], [5.826, 6.662, 10.597], [7.209, 9.273, 7.92], [2.166, 7.961, 6.18], [4.425, 2.693, 13.336], [10.327, 8.656, 9.393], [8.342, 10.284, 12.532], [1.078, 0.036, 7.656], [4.611, 9.432, 7.764], [5.838, 8.989, 8.718], [5.655, 7.423, 9.107], [3.175, 4.226, 21.468], [3.168, 7.892, 21.761], [1.705, 4.39, 25.493], [5.523, 1.061, 17.663], [8.047, 6.965, 17.597], [4.144, 0.881, 25.543], [9.952, 1.11, 20.109], [8.356, 4.289, 21.611], [1.74, 2.643, 23.536], [0.64, 2.703, 20.401], [1.704, 0.89, 25.489], [6.957, 7.884, 25.494], [0.597, 0.746, 21.894], [5.582, 4.384, 24.02], [0.334, 4.386, 24.017], [8.25, 6.133, 25.117], [0.566, 4.641, 21.928], [7.194, 2.618, 21.339], [5.408, 9.713, 19.965], [1.97, 6.13, 21.46], [8.278, 0.801, 21.216], [4.147, 4.383, 25.544], [5.582, 0.882, 24.021], [9.395, 0.886, 25.545], [5.546, 4.632, 18.016], [1.742, 9.634, 23.535], [8.201, 8.173, 20.993], [9.398, 4.385, 25.543], [0.221, 9.707, 19.838], [10.352, 10.009, 16.426], [9.713, 2.638, 23.727], [4.303, 7.612, 18.03], [2.298, 8.596, 16.65], [8.248, 9.633, 25.119], [9.718, 9.638, 23.73], [4.465, 2.633, 23.73], [6.911, 9.719, 21.426], [5.858, 4.445, 21.706], [6.992, 6.135, 23.534], [9.716, 6.135, 23.724], [5.84, 7.902, 21.891], [4.71, 4.46, 19.978], [8.671, 6.007, 19.87], [9.963, 4.479, 20.204], [8.247, 2.635, 25.12], [4.467, 9.632, 23.727], [6.993, 9.629, 23.536], [6.956, 4.387, 25.49], [1.706, 7.884, 25.487], [4.459, 0.995, 19.357], [1.743, 6.132, 23.531], [9.221, 7.879, 19.142], [7.117, 10.436, 14.803], [4.467, 6.132, 23.727], [0.331, 0.888, 24.02], [3.128, 0.283, 17.943], [5.846, 2.622, 19.77], [5.923, 6.374, 19.852], [1.701, 9.416, 21.375], [2.19, 2.485, 21.522], [9.398, 7.883, 25.54], [5.859, 0.988, 21.928], [0.334, 7.884, 24.015], [5.585, 7.882, 24.02], [2.998, 6.132, 25.116], [2.997, 2.634, 25.118], [4.147, 7.882, 25.544], [7.315, 6.188, 21.375], [2.998, 9.631, 25.118], [6.99, 2.633, 23.537], [6.954, 0.883, 25.49], [4.455, 7.896, 20.216], [0.609, 7.825, 21.914], [4.12, 0.736, 15.214], [8.534, 6.157, 15.546], [1.603, 4.715, 14.735], [0.33, 7.852, 17.838], [0.497, 10.236, 11.851], [4.393, 8.322, 14.851], [8.213, 4.245, 16.612], [3.364, 6.08, 19.823], [0.458, 1.396, 18.203], [8.708, 2.765, 19.479], [2.494, 8.696, 19.515], [8.239, 5.934, 13.585], [0.219, 6.185, 15.296], [0.514, 8.383, 15.43], [6.052, 6.679, 17.495], [8.414, 9.577, 18.542], [9.571, 2.862, 17.177], [8.106, 1.48, 16.938], [1.302, 7.693, 12.579], [6.219, 8.877, 16.892], [6.468, 2.809, 17.331], [5.608, 2.929, 15.626], [0.746, 4.107, 13.036], [3.341, 2.931, 19.128], [1.234, 9.96, 17.977], [4.903, 6.735, 13.947], [2.042, 3.329, 17.534], [0.277, 4.086, 18.312], [3.044, 0.758, 20.932], [2.377, 5.236, 17.089], [2.183, 6.936, 18.194], [6.968, 1.969, 13.073], [0.835, 6.166, 19.779], [4.366, 9.638, 16.38], [8.029, 9.837, 16.512]]}, "structure_after_r2SCAN": {"cell_angstrom": [10.5, 10.5, 31.0], "elements": "O O O Si O Si Si Si O O O O O O Si O Si Si O O O O O O Si O Si O O Si Si Si O Si O O O Si Si O O O O O O O O Si O O O Si O Si O O O O O O Si O Si O Si O Si O Si O Si O O O O O O O Hf O O O O O O Hf Hf Hf O Hf O Hf O O Hf O O O O O O O O O O Hf O O Hf O O O O Hf O Hf Hf O O O O Hf O Hf O O Hf O O O Hf Hf O O Hf Hf Hf Hf O Hf Hf O O Hf O O Zr Zr O O O O O O O O O O Zr Zr O Zr O O O Zr O O O Zr Zr Zr O O O Zr O O Zr Zr", "tags": "101000111111111001111000110001010101111100111011101011100000001001110000112112112122122211111222121211211222112211112222212112211111212222212221111111111111111111111111111111111111", "positions_angstrom": [[6.581, 6.369, 15.252], [4.009, 0.845, 6.051], [3.151, 3.183, 15.411], [4.506, 9.771, 6.166], [3.148, 3.468, 6.518], [2.521, 4.906, 7.115], [3.565, 4.991, 10.038], [9.452, 2.777, 9.634], [5.622, 10.367, 12.541], [8.92, 4.026, 11.477], [0.741, 3.304, 15.624], [9.105, 8.282, 15.079], [2.709, 6.017, 10.946], [10.626, 5.842, 11.057], [5.947, 2.958, 12.328], [4.399, 2.02, 8.411], [7.486, 9.611, 6.357], [4.309, 2.257, 10.021], [6.502, 4.487, 12.548], [3.781, 0.953, 10.78], [5.471, 7.315, 11.902], [7.993, 0.663, 6.216], [10.472, 0.589, 6.6], [8.596, 8.468, 5.943], [7.042, 0.362, 13.174], [7.496, 6.174, 10.782], [9.773, 7.464, 6.499], [3.448, 8.718, 5.455], [9.188, 4.302, 8.628], [4.568, 10.154, 11.338], [3.411, 1.947, 7.114], [7.889, 5.196, 12.016], [0.634, 7.739, 5.609], [4.414, 2.408, 14.718], [2.069, 1.305, 7.772], [3.244, 9.311, 11.818], [1.659, 9.721, 13.999], [1.357, 6.864, 11.147], [10.578, 4.276, 11.471], [9.237, 1.503, 10.78], [2.666, 6.396, 6.407], [0.243, 10.16, 8.996], [9.175, 9.066, 10.425], [3.275, 3.45, 10.396], [3.427, 5.748, 14.019], [9.349, 5.873, 6.426], [5.577, 9.728, 10.128], [1.733, 9.369, 12.442], [1.179, 7.97, 10.008], [8.902, 1.745, 8.494], [5.74, 2.616, 10.744], [9.834, 4.478, 7.14], [5.112, 5.262, 10.322], [9.471, 10.478, 11.3], [0.416, 3.273, 10.237], [1.863, 9.152, 7.295], [10.144, 7.732, 8.076], [6.03, 9.548, 5.584], [9.42, 3.087, 6.334], [0.948, 4.583, 7.289], [9.185, 1.55, 6.894], [3.348, 5.159, 8.472], [5.948, 6.626, 10.509], [7.209, 9.273, 7.92], [2.166, 7.961, 6.18], [4.536, 2.81, 13.134], [10.352, 8.652, 9.38], [8.403, 10.275, 12.513], [1.078, 0.036, 7.656], [4.611, 9.432, 7.764], [5.838, 8.989, 8.718], [5.655, 7.423, 9.107], [3.416, 4.417, 21.142], [3.412, 8.06, 21.41], [1.956, 4.568, 25.102], [5.766, 1.169, 17.36], [8.338, 7.088, 17.293], [4.395, 1.059, 25.152], [10.211, 1.258, 19.765], [8.598, 4.443, 21.259], [1.991, 2.821, 23.145], [0.891, 2.876, 20.039], [1.955, 1.068, 25.098], [7.208, 8.062, 25.103], [0.835, 0.914, 21.511], [5.832, 4.562, 23.629], [0.584, 4.564, 23.627], [8.501, 6.311, 24.727], [0.806, 4.82, 21.549], [7.456, 2.777, 20.954], [5.659, 9.847, 19.6], [2.195, 6.307, 21.082], [8.537, 0.953, 20.869], [4.398, 4.561, 25.153], [5.832, 1.06, 23.63], [9.645, 1.064, 25.154], [5.738, 4.777, 17.688], [1.993, 9.812, 23.144], [8.476, 8.296, 20.706], [9.648, 4.563, 25.152], [0.464, 9.867, 19.465], [10.517, 10.123, 16.186], [9.964, 2.815, 23.337], [4.511, 7.733, 17.686], [2.543, 8.746, 16.345], [8.499, 9.81, 24.728], [9.969, 9.816, 23.339], [4.716, 2.81, 23.339], [7.191, 9.865, 21.022], [6.101, 4.614, 21.33], [7.242, 6.313, 23.143], [9.967, 6.313, 23.333], [6.084, 8.069, 21.511], [4.934, 4.627, 19.63], [8.903, 6.16, 19.534], [10.193, 4.636, 19.849], [8.498, 2.812, 24.729], [4.717, 9.81, 23.336], [7.244, 9.807, 23.146], [7.207, 4.565, 25.099], [1.957, 8.061, 25.096], [4.738, 1.142, 19.07], [1.993, 6.309, 23.14], [9.523, 8.0, 18.854], [7.067, 10.477, 14.73], [4.718, 6.31, 23.336], [0.581, 1.066, 23.629], [3.391, 0.442, 17.673], [6.104, 2.799, 19.382], [6.165, 6.549, 19.488], [1.96, 9.586, 21.005], [2.461, 2.66, 21.125], [9.649, 8.061, 25.149], [6.098, 1.153, 21.506], [0.584, 8.062, 23.624], [5.836, 8.06, 23.629], [3.248, 6.31, 24.725], [3.247, 2.812, 24.728], [4.397, 8.06, 25.153], [7.549, 6.354, 21.019], [3.249, 9.809, 24.727], [7.241, 2.811, 23.146], [7.204, 1.061, 25.099], [4.684, 8.061, 19.857], [0.842, 7.999, 21.52], [4.264, 0.833, 14.962], [8.761, 6.25, 15.262], [1.771, 4.789, 14.531], [0.574, 7.985, 17.476], [0.55, 10.254, 11.75], [4.658, 8.39, 14.651], [8.379, 4.337, 16.324], [3.593, 6.239, 19.478], [0.761, 1.571, 17.866], [8.94, 2.895, 19.156], [2.722, 8.84, 19.172], [8.544, 5.883, 13.311], [0.414, 6.283, 15.077], [0.674, 8.471, 15.182], [6.321, 6.848, 17.219], [8.599, 9.678, 18.331], [9.748, 2.972, 16.852], [8.327, 1.562, 16.661], [1.316, 7.739, 12.525], [6.481, 8.941, 16.735], [6.668, 2.955, 17.049], [5.756, 3.052, 15.373], [0.903, 4.138, 12.84], [3.549, 3.051, 18.905], [1.528, 10.093, 17.644], [5.1, 6.754, 13.794], [2.199, 3.345, 17.302], [0.438, 4.222, 17.967], [3.287, 0.884, 20.613], [2.523, 5.293, 16.831], [2.434, 7.048, 17.816], [7.062, 1.979, 12.954], [1.043, 6.339, 19.403], [4.663, 9.753, 16.104], [8.272, 9.942, 16.295]]}, "run_times": ["melt and quench of 2 cells with the learned potential PET-MAD, 64 runs (180 atoms): 3,702 to 5,894 s each on 4 vCPUs (AMD EPYC, Intel Xeon).", "r²SCAN relaxation, 128 runs (180 atoms): 91 to 1,520 s each on 16 vCPUs (AMD EPYC, Intel Xeon).", "HSE06 single point, 4 runs (180 atoms): 464 to 622 s each on 16 vCPUs (AMD EPYC)."]}